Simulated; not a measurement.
{"formula": "GdSn3", "space_group": "Pm-3m", "property": "magnetic moments under pressure", "method": {"name": "r²SCAN, from cells of slightly less and more volume with the shape and atoms relaxed, at 0 K", "program": "dft", "known_error": "In our tests of r²SCAN on three strongly magnetic metals, the net moment's fall with pressure was within 12% of the measured one in two of them, but three times too small in YFe₂, and in 29 crystals whose d ln m/d ln V was 1 or more, another meta-GGA found no magnetic order in half, and typically differed by a factor of two in the rest."}, "notes": ["The values leave out spin–orbit coupling.", "The remaining notes are on the crystal's structure and ground state.", "r²SCAN puts grey tin, the reference for Sn, about 0.1 eV per atom too far below white tin, the metal (against the real difference in Mehl et al., arXiv:2010.07168). So a metal's formation energy can be about 0.1 eV too high for each Sn atom, as our fit to measured intermetallics also finds, with a wide scatter. That changes its energy above the hull only where elemental Sn is a competing phase.", "r²SCAN can choose the wrong magnetic order in a metal."], "values": {"log_moment_slope_with_log_volume": 0.04, "hydrostatic_bulk_modulus_GPa": 62.7}, "structure": {"cell": {"a": 4.704}, "sites": [["Gd", "1a", 0, 0, 0], ["Sn", "3c", 0, 0.5, 0.5]], "relaxed_in": "r²SCAN", "starting_structure": "a measured one from the Crystallography Open Database"}, "ground_state": {"method": "r²SCAN", "program": "dft", "energy_above_hull_meV_per_atom": 46, "magnetic_order": "antiferromagnetic"}, "notes_on_the_results": {"notes": ["With 2% less and more volume (steps of 0.02 in ln V), and the shape and atoms relaxed, in the same magnetic order, the pressure changes by +1.31 and −1.20 GPa, which is a bulk modulus of 62.7 GPa.", "The integral of the spin density's size, which is 1.86 μB per atom, changes by −0.09% when squeezed and by +0.09% when stretched, so d ln m/d ln V is 0.04."]}, "run_times": {"this_property": ["r²SCAN relaxation in a fixed cell, 7 runs (8 atoms, 432 k-points, spin-polarised, 1 step): 10 to 15 s each on 16 vCPUs (AMD EPYC), summing to 88 s."]}}